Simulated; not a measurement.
{"formula": "TaNiRuRh", "space_group": "Pmmm", "property": "electric field gradients and quadrupole couplings", "method": {"name": "r²SCAN", "program": "our DFT code", "known_error": "In our tests on 74 crystals, none a known magnet or with a U, 83 quadrupole couplings lay typically 10% from the measured ones, but small ones can be far off, and in four salts with nearly degenerate d orbitals Fe's Mössbauer splittings were mostly 1.6 to 3 times too large."}, "notes": ["The gradients are for atoms at rest. Vzz is the tensor's principal value of largest size. A coupling is the size of eQVzz/h, for the isotope's tabulated quadrupole moment Q (Stone, IAEA, INDC(NDS)-0833, 2021).", "Spin–orbit coupling is left out, which can move the gradients at and beside Ta. In our tests it moved some heavy elements' by next to nothing, and Bi's in Bi₂Se₃ by over half.", "The gradient at Ni is less sure than the known error says. In our repeats of gradients over 0.3 × 10²¹ V/m² that passed our other checks, our DFT code's and VASP's sizes differed by over a quarter at 17 of 48 sites of Ni and 12 of 44 of Ir, against 4% of all others.", "The gradients are those of the magnetic state, whose order, uneven filling of the orbitals or slight distortion can give a site a gradient or an asymmetry that the structure's symmetry forbids. Where it makes a site's atoms differ, the largest is given. An NQR line leaves out the hyperfine field of that order, which would split it."], "caution": "Some of these results are doubtful; see the notes after them.", "values": {"sites": {"Ta": {"Vzz_1e21_V_per_m2": -2.44, "asymmetry": 0.56, "isotope": "181Ta", "quadrupole_coupling_size_MHz": 187, "highest_NQR_line_MHz": 38.7}, "Ni": {"Vzz_1e21_V_per_m2": 0.36, "asymmetry": 0.53, "Vzz_axis": "along b", "isotope": "61Ni", "quadrupole_coupling_size_MHz": 1.39, "highest_NQR_line_MHz": 0.727}, "Ru": {"Vzz_1e21_V_per_m2": -4.76, "asymmetry": 0.96, "isotope": "101Ru", "quadrupole_coupling_size_MHz": 52.9, "highest_NQR_line_MHz": 14.1}, "Rh": {"Vzz_1e21_V_per_m2": 4.68, "asymmetry": 0.37}}}, "structure": {"cell": {"a": 3.674, "b": 3.82, "c": 3.903}, "sites": [["Ta", "1a", 0, 0, 0], ["Ni", "1g", 0, 0.5, 0.5], ["Ru", "1f", 0.5, 0.5, 0], ["Rh", "1d", 0.5, 0, 0.5]], "relaxed_in": "r²SCAN", "starting_structure": "a calculated one from the Alexandria database"}, "ground_state": {"method": "r²SCAN", "program": "our DFT code", "energy_above_hull_meV_per_atom": 20, "magnetic_order": "ferromagnetic", "kind_of_order_is_decided_in_this_method": false}, "notes_on_the_results": {"notes": ["At Ni, a coarser mesh of k-points changes the gradient by 5%.", "By Löwdin's projections, Ni's d orbitals hold 8.75 electrons, and dxy + dx²−y² − (dxz + dyz)/2 − dz² is −0.02, with z along the axis of Vzz. These counts move charge from anions to cations, so they compare only between sites with like neighbours, and to about 0.03 electron. A positive imbalance makes Vzz more positive, but uneven p orbitals, which aren't counted, often outweigh it.", "At Ta, Ru and Rh, a coarser mesh of k-points may change the gradient by up to a quarter, or by 0.04 × 10²¹ V/m² where it is small.", "Where the asymmetry is near 1, Vzz's sign and axis say little.", "The remaining notes are on the crystal's structure and ground state.", "DFT often gives a metal weak moments that the real one lacks, so this one's may not be real."]}, "run_times": {"this_property": ["Our DFT code, r²SCAN single point with electric field gradients, 2 runs (4 atoms, spin-polarised): 1.7 min (7,200 k-points) and 3.6 min (18,480 k-points) on 16 vCPUs (AMD EPYC).", "Our DFT code, r²SCAN single point (4 atoms, 3,744 k-points, spin-polarised): 81 s on 16 vCPUs (AMD EPYC).", "Together these used 1.8 vCPU-hours."]}}